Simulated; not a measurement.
{"formula": "Y2RhIn8", "space_group": "P4/mmm", "property": "plasma frequency and Fermi velocity", "method": {"name": "r²SCAN", "program": "The DFT code and BoltzTraP2 26.3.1", "known_error": "In our tests on 28 metals, its plasma frequencies missed the measured ones by 13% in the median and were mostly too high, most of all in the magnets Fe and FeSn, at 1.7 and 2.6 times the measured."}, "notes": ["BoltzTraP2 interpolated the bands from 528 irreducible k-points. The sums over the Fermi surface are at 300 K, without spin–orbit coupling. The plasma frequency is Drude's, unscreened. All electrons are taken to have one mean free path λ, which isn't calculated. Correlations that make electrons heavier are left out."], "structure": {"cell": {"a": 4.616, "c": 12.095}, "sites": [["Y", "2g", 0, 0, 0.3093], ["Rh", "1a", 0, 0, 0], ["In", "2e", 0, 0.5, 0.5], ["In", "2h", 0.5, 0.5, 0.307], ["In", "4i", 0, 0.5, 0.1225]], "relaxed_in": "r²SCAN", "starting_structure": "a calculated one, made by putting other elements into a structure from the Materials Project or the Crystallography Open Database and relaxing it with the learned potential PET-OMat"}, "values": {"plasma_frequency_eV": 4.8, "rms_fermi_velocity_1e5_m_per_s": 7.71, "resistivity_times_mean_free_path_1e-16_ohm_m2": 17.3, "lowest_plasma_frequency_eV": 3.57, "highest_plasma_frequency_eV": 5.31, "resistivity_times_mean_free_path_along_best_axis_1e-16_ohm_m2": 14.4, "resistivity_times_mean_free_path_along_worst_axis_1e-16_ohm_m2": 28.3}, "ground_state": {"method": "r²SCAN", "program": "dft", "energy_above_hull_meV_per_atom": 0, "magnetic_order": "none"}, "notes_on_the_results": {"notes": ["The plasma frequency is 5.31 eV in the ab plane and 3.57 along c, with a root mean square of 4.80. On their own k-mesh, these sums have 0.35 states per eV and atom at the Fermi level.", "The resistivity times λ is 14.4 × 10⁻¹⁶ Ω m² in the ab plane and 28.3 along c, with a harmonic mean of 17.3."]}, "run_times": {"this_property": ["r²SCAN single point with band energies (11 atoms, 196 k-points, bands at 40 k-points): 17 s on 4 vCPUs (AMD EPYC).", "r²SCAN single point with band energies, 6 runs (11 atoms, 196 k-points): from 11 s (bands at 216 k-points) to 22 s (bands at 320 k-points) on 16 vCPUs (AMD EPYC), summing to 1.7 min.", "BoltzTraP2, band interpolation and Boltzmann transport, 4 runs (11 atoms, 6 bands): from 6 s (216 irreducible k-points) to 8 s (528 irreducible k-points) on 4 vCPUs, summing to 28 s.", "Together these used 30 vCPU-minutes."]}}